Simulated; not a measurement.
{"reaction": "[Ta(NMe2)5]2 → 2 Ta(NMe2)5", "what": "Splitting the dimer of pentakis(dimethylamido)tantalum (PDMAT), in the gas", "ligands": {"NMe2": "dimethylamido"}, "about": "Each species is calculated as one uncharged molecule in vacuum, in its lowest form found, whatever its form in a real solid, liquid or vapour. Molecules are chosen to fill series, and some have never been made.", "series": ["Splitting the dimer of M(NMe2)5, in the gas", "Splitting the dimer of TaZ5, in the gas"], "method": {"program": "The DFT code, in Gaussian basis sets, with all electrons and scalar relativity (X2C).", "structures": "Shapes, conformers and spins were searched with the learned potential OrbMol-v2. The lowest few of each spin were then relaxed in PBE0-D3(BJ), which also gave the harmonic vibrations. That used x2c-TZVPPall on C and H, and the energies' basis on other atoms.", "energies": "Single points on those structures, each with a search for lower electronic states, in x2c-TZVPPall (quadruple zeta from K on) with added diffuse functions, and with no counterpoise correction. Open shells are unrestricted, and so is a singlet where that lowers it. Each species has the spin that is lowest in ωB97M-V, which is the main method. ωB97M(2) is a double hybrid.", "thermal_terms": "An ideal gas at 1 bar, of rigid rotors with PBE0-D3(BJ)'s unscaled harmonic vibrations. The entropy of modes under about 100 cm⁻¹ is damped by Grimme's formula. Only one conformer counts, so entropies and free energies of floppy molecules are rough. All the methods share these terms, and the spin–orbit shift.", "charges_and_bond_orders": "Intrinsic charges and spin populations come from the DFT code's own form of intrinsic atomic orbitals, and bond orders are Wiberg–Mayer indices in similar orbitals.", "spin_orbit_coupling": "Its shift is that of self-consistent two-component PBE0, in a triple-zeta basis with spin–orbit core potentials on heavy atoms. A light degenerate radical has its first-order lowering instead, and a free F, Cl or Br atom has its hydride's shift plus that lowering (an atom's from the DFT code's built-in PBE atom)."}, "check_against_measurements": "This reaction counts as unchecked, as the check had too few cases like it. On 20 measured enthalpies of splitting dimers (halides of Li, Na, K, Al, Ga, In, Sn and Fe, and Al2Me6), ωB97M-V is off by a mean of 5 kJ/mol (3.1%), and passes the marks that were set beforehand.", "check_of_the_search": "Of 139 random reactions that were searched again, with 2.5 times the effort and other random starts, 0 of 263 species and 2 of 32 saddles came out over 4 kJ/mol lower. The largest fall in a barrier was 41 kJ/mol (13%). The reaction enthalpies moved by a mean of 0.1 kJ/mol (0.04%). That leaves out 1 whose repeat hadn't ended.", "products_less_reactants": {"enthalpy_at_298_K_kJ_per_mol": {"ωB97M-V": 29.5, "PBE0-D3(BJ)": 27.2, "r²SCAN-D4": 23.3, "ωB97M(2)": 26.5}, "agreement": "The 4 values agree on its sign. They span 6 kJ/mol, or 21% of ωB97M-V's.", "its_parts_kJ_per_mol": {"ωB97M-V electronic energy": 35.6, "spin–orbit shift": 0.0, "PBE0-D3(BJ) zero-point energy": -3.7, "heating to 298 K": -2.4}, "PBE0-D3(BJ)_entropy_at_298_K_J_per_mol_K": 187, "ωB97M-V_Gibbs_energy_at_1_bar_kJ_per_mol": {"298 K": -26, "500 K": -68, "700 K": -109}, "D3(BJ)_dispersion's_part_of_PBE0's_value_kJ_per_mol": 38.7}, "ceilings_on_the_rate": {"method": "A rough ceiling, as no path was searched: the equilibrium constant, times the rate at which the two products would rejoin if every collision of hard spheres 5 Å across did so, and at most kT/h. A barrier to rejoining, a change of spin or the need to line up makes the real rate lower, perhaps by powers of ten. It's the forward rate alone, in the high-pressure limit, so a small molecule at a reactor's pressure can be far slower, and a surface far faster. The rates aren't checked against measurements, and an error of 10 kJ/mol changes one 8-fold at 300 °C. The methods share their entropies, whose error can be tenfold too, and isn't in the spread.", "200 °C": "In every method it's at the cap that kT/h sets, 10^13.0 per s, so the energies don't limit it.", "300 °C": "In every method it's at the cap that kT/h sets, 10^13.1 per s, so the energies don't limit it.", "400 °C": "In every method it's at the cap that kT/h sets, 10^13.1 per s, so the energies don't limit it."}, "species": [{"species": "[Ta(NMe2)5]2", "name": "pentakis(dimethylamido)tantalum dimer", "formula": "C20H60N10Ta2", "spin": "singlet", "starts_relaxed": {"by the learned potential": 80, "by DFT, until clearly higher": 3}, "in_PBE0-D3(BJ)": {"bonds_to_the_centre": [{"ligand": "NMe2", "count": 2, "distances_Å": {"Ta–N": 1.981}, "bond_order": 1.0, "relaxed_force_constant_N_per_m": 353, "ligand's_intrinsic_charge_e": -0.27}, {"ligand": "NMe2", "count": 5, "distances_Å": {"Ta–N": 2.039}, "bond_order": 0.9, "relaxed_force_constant_N_per_m": 269, "ligand's_intrinsic_charge_e": -0.32}, {"ligand": "NMe2", "count": 3, "distances_Å": {"Ta–N": 2.021}, "bond_order": 0.9, "relaxed_force_constant_N_per_m": 280, "ligand's_intrinsic_charge_e": -0.32}], "angles_degrees": {"N–Ta–N": [86, 87, 102, 109, 142, 156]}, "distance_between_the_centres_Å": 6.661, "bond_order_between_the_centres": 0.0, "centre's_charge_e": {"intrinsic": 1.53, "Bader": 2.69}, "dipole_moment_D": 1.18, "highest_filled_level_eV": -5.43, "orbital_gap_eV": 5.11, "zero_point_energy_kJ_per_mol": 2157.1, "entropy_at_298_K_J_per_mol_K": 1154, "strongest_harmonic_infrared_bands_[cm⁻¹,km/mol]": [[991, 968], [2959, 485], [2967, 826], [2975, 712], [2995, 853]], "atoms_Å": "Ta 0.000 0.000 0.000; C 0.393 -2.609 -1.517; N 0.854 -1.724 -0.470; C 2.052 -2.239 0.156; H -0.506 -2.217 -1.991; H 0.165 -3.605 -1.116; H 1.159 -2.736 -2.293; H 2.376 -1.590 0.968; H 2.873 -2.322 -0.569; H 1.878 -3.241 0.570; C -0.502 0.410 -2.940; N -1.148 0.354 -1.647; C -2.513 0.793 -1.768; H -1.006 -0.256 -3.655; H 0.543 0.104 -2.874; H -0.529 1.422 -3.370; H -3.096 0.130 -2.422; H -2.570 1.800 -2.211; H -2.996 0.827 -0.794; C -2.609 -1.434 0.516; N -1.746 -0.367 0.949; C -2.357 0.413 1.989; H -2.787 -2.147 1.335; H -2.168 -1.988 -0.313; H -3.595 -1.076 0.185; H -3.268 0.923 1.639; H -2.654 -0.216 2.839; H -1.668 1.175 2.355; C 0.762 2.792 -1.137; N 1.182 1.507 -0.647; C 2.616 1.432 -0.534; H 1.250 3.037 -2.091; H -0.317 2.812 -1.292; H 1.016 3.602 -0.436; H 3.091 1.554 -1.519; H 3.030 2.213 0.121; H 2.931 0.469 -0.130; C 1.337 1.584 2.402; N 0.784 0.378 1.844; C 0.588 -0.598 2.892; H 1.424 2.358 1.642; H 0.703 1.975 3.213; H 2.331 1.411 2.838; H -0.069 -0.222 3.690; H 0.141 -1.511 2.501; H 1.546 -0.863 3.362; Ta -3.684 -4.885 2.633; C -4.241 -6.907 4.833; N -4.291 -6.596 3.422; C -4.839 -7.697 2.664; H -3.834 -6.073 5.403; H -3.613 -7.788 5.020; H -5.244 -7.129 5.224; H -4.866 -7.465 1.600; H -5.862 -7.930 2.989; H -4.238 -8.607 2.798; C -4.561 -3.440 5.140; N -3.448 -3.665 4.244; C -2.356 -2.797 4.601; H -4.283 -3.695 6.173; H -5.421 -4.049 4.861; H -4.880 -2.388 5.146; H -1.982 -3.013 5.612; H -2.670 -1.742 4.603; H -1.533 -2.899 3.898; C -0.932 -5.515 3.714; N -1.657 -4.977 2.589; C -0.753 -4.453 1.605; H -0.290 -6.350 3.399; H -1.611 -5.889 4.482; H -0.279 -4.767 4.188; H -0.152 -3.620 2.000; H -0.040 -5.221 1.266; H -1.296 -4.082 0.738; C -5.596 -2.406 2.329; N -5.364 -3.821 2.231; C -6.509 -4.486 1.658; H -6.504 -2.189 2.910; H -4.755 -1.906 2.807; H -5.739 -1.945 1.339; H -7.396 -4.350 2.293; H -6.764 -4.097 0.661; H -6.335 -5.558 1.554; C -4.118 -4.510 -0.476; N -3.615 -5.273 0.636; C -2.804 -6.366 0.147; H -4.686 -3.650 -0.130; H -3.297 -4.142 -1.110; H -4.765 -5.119 -1.123; H -1.983 -6.016 -0.495; H -2.366 -6.932 0.969; H -3.410 -7.056 -0.458"}}, {"species": "Ta(NMe2)5", "name": "pentakis(dimethylamido)tantalum (PDMAT)", "formula": "C10H30N5Ta", "spin": "singlet", "starts_relaxed": {"by the learned potential": 40, "by DFT, until clearly higher": 1}, "in_PBE0-D3(BJ)": {"bonds_to_the_centre": [{"ligand": "NMe2", "count": 2, "distances_Å": {"Ta–N": 2.023}, "bond_order": 0.9, "relaxed_force_constant_N_per_m": 278, "ligand's_intrinsic_charge_e": -0.32}, {"ligand": "NMe2", "count": 2, "distances_Å": {"Ta–N": 2.039}, "bond_order": 0.9, "relaxed_force_constant_N_per_m": 269, "ligand's_intrinsic_charge_e": -0.32}, {"ligand": "NMe2", "count": 1, "distances_Å": {"Ta–N": 1.98}, "bond_order": 1.0, "relaxed_force_constant_N_per_m": 355, "ligand's_intrinsic_charge_e": -0.27}], "angles_degrees": {"N–Ta–N": [86, 87, 102, 109, 142, 157]}, "centre's_charge_e": {"intrinsic": 1.53, "Bader": 2.69}, "dipole_moment_D": 0.72, "highest_filled_level_eV": -5.47, "orbital_gap_eV": 5.19, "zero_point_energy_kJ_per_mol": 1076.7, "entropy_at_298_K_J_per_mol_K": 671, "strongest_harmonic_infrared_bands_[cm⁻¹,km/mol]": [[989, 526], [999, 182], [2959, 328], [2969, 649], [2991, 366]], "atoms_Å": "Ta 0.000 0.000 0.000; C 0.875 2.609 1.448; N 0.380 1.970 0.260; C 0.035 2.936 -0.751; H 1.724 3.271 1.224; H 1.204 1.869 2.178; H 0.106 3.235 1.929; H -0.372 2.451 -1.640; H -0.714 3.664 -0.403; H 0.921 3.510 -1.059; C -1.604 -1.699 2.048; N -0.638 -1.646 0.986; C -0.035 -2.935 0.759; H -2.110 -0.739 2.160; H -1.140 -1.949 3.015; H -2.368 -2.468 1.859; H -0.792 -3.669 0.448; H 0.452 -3.338 1.660; H 0.721 -2.885 -0.025; C 2.962 0.353 0.398; N 1.797 -0.344 0.899; C 2.120 -1.002 2.137; H 3.342 1.089 1.121; H 3.780 -0.353 0.197; H 2.738 0.882 -0.529; H 1.238 -1.472 2.567; H 2.893 -1.773 1.998; H 2.519 -0.290 2.875; C 1.514 -1.297 -2.296; N 0.389 -0.490 -1.879; C -0.408 -0.083 -3.015; H 2.148 -0.749 -3.006; H 1.178 -2.214 -2.797; H 2.129 -1.579 -1.442; H -1.269 0.503 -2.697; H -0.776 -0.955 -3.572; H 0.184 0.525 -3.713; C -2.659 1.672 0.442; N -1.961 0.546 -0.118; C -2.913 -0.414 -0.632; H -1.963 2.372 0.898; H -3.243 2.209 -0.320; H -3.375 1.353 1.216; H -3.607 -0.761 0.146; H -3.522 0.033 -1.431; H -2.410 -1.290 -1.043"}}], "notes_on_the_results": {"remarks": ["The lowest dimer found is a loose pair, with no bonded bridge."]}, "run_times": ["search over shapes, conformers and spins, with the learned potential OrbMol-v2, 2 runs (46 to 92 atoms): 579 to 5,778 s each on 4 vCPUs (AMD EPYC).", "PBE0-D3(BJ) relaxations and vibrations, in the DFT code (92 atoms): 377 s on one H200.", "single points in four functionals, with PBE0's charges and bond orders, in the DFT code (92 atoms): 101 s on one H200.", "PBE0-D3(BJ) relaxations and vibrations, in the DFT code (46 atoms): 721 s on 16 vCPUs (AMD EPYC).", "single points in four functionals, with PBE0's charges and bond orders, in the DFT code (46 atoms): 329 s on 16 vCPUs (AMD EPYC).", "PBE0 single points without and with spin–orbit coupling, in the DFT code (92 atoms): 68 s on 32 vCPUs (AMD EPYC).", "PBE0 single points without and with spin–orbit coupling, in the DFT code (46 atoms): 22 s on 16 vCPUs (AMD EPYC)."]}